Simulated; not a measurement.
{"material": "amorphous SiO₂/largely crystalline HfO₂ with an oxide layer of 50% La and 50% Pm", "family": "dipole layers between amorphous silica and largely crystalline hafnia", "design": {"dopant": "La", "codopant": "Pm", "share": 50}, "added_cations_1e14_per_cm2": {"La": 3.63, "Pm": 3.63}, "method": "Learned potentials made this structure. NEP89 quenched the two films, and PET-MAD relaxed them, and then, with every mass set to 25 u, melted the middle of the stack at 5000 K, held it at 3200 K for 4.5 ps, cooled it to 1400 K in 9 ps and then to 100 K, and relaxed it. r²SCAN in our DFT code at 500 eV (PAW, Γ point, dipole correction) then relaxed it for up to 12 steps, towards 0.12 eV/Å. Atoms tagged 0 stayed where the potentials put them, and those tagged 2 moved as one body. The undoped stacks' and crystalline oxides' values were calculated beforehand in our DFT code, with the same PAW files. A threshold shift is the vacuum step of a blank, which is the same stack with a layer of HfO₂, less this stack's. The learned potential is poor for open 4f shells, so it melted La in place of Pm, and only the DFT relaxation tells the two apart. There Pm is trivalent, with its 4f electrons held in the core, so their levels are left out of the gap.", "check_against_measurements": "This method missed its check: for six elements, differences between mean shifts were 0.32 V off, where 0.25 was allowed and predicting no change gives 0.44. That supports a large change's direction, and not its size. The other quantities are unchecked. No measured shift was compared for Pm.", "limits": "There is no silicon channel, gate metal or fixed charge, and the layer was put at the interface by hand. The potentials have no explicit long-range electrostatics. PET-MAD's energies favour large dipoles more than r²SCAN's do, so it probably exaggerates differences between layers. The slab's free faces can set its gap. The melt's height is fixed by an assumed volume for each oxide, which the added thickness mostly repeats.", "note": "This is one small glass. Its step scatters from glass to glass by 0.6 to 1.2 V, depending on the layer, so only the mean of many is a prediction. A state's shares are as our DFT code divides it among the atoms, and another division would give other shares.", "caution": "Some of these results are doubtful; see the notes after them.", "zero_of_the_shifts": "The blank only adds HfO₂ to HfO₂, which should shift nothing, yet its vacuum step lies 0.26 ± 0.05 V from that of the stack with no layer, for an unknown cause. So the zero of these shifts is unsure by about that much, and those from the blank were mostly more negative than the measured ones.", "threshold_shift_of_all_cells_V": {"mean": -0.675, "standard_error": 0.064, "cells": 128, "mean_from_the_stack_with_no_layer": -0.411}, "r2SCAN": {"vacuum_step_hafnia_less_silica_eV": -0.36, "slab_gap_eV": 3.751, "highest_filled_state_shares": {"O": 0.95, "Si": 0.0, "Hf": 0.04, "La": 0.0, "Pm": 0.01}, "lowest_empty_state_shares": {"O": 0.04, "Si": 0.0, "Hf": 0.0, "La": 0.95, "Pm": 0.0}, "threshold_shift_V": -1.16, "largest_force_left_eV_per_angstrom": 0.057, "dopants": {"La": {"effective_coordination_number": 5.15, "oxygen_bond_angstrom": 2.43, "share_of_its_oxygens_on_Si": 0.53, "share_of_its_oxygens_on_Hf": 0.42}, "Pm": {"effective_coordination_number": 5.04, "oxygen_bond_angstrom": 2.35, "share_of_its_oxygens_on_Si": 0.56, "share_of_its_oxygens_on_Hf": 0.39}}, "Si_O_Si_bridges": 41, "oxygens_on_one_Si": 14, "O_O_bonds": 0}, "structure_from_the_learned_potentials": {"cell_angstrom": [10.5, 10.5, 30.0], "elements": "O Si O Si O O O Si O O Si Si O O Si Si O Si O Si O O O O O O Si O O Si Si O Si O O O O O O O O O Si O Si Si Si Si O O O O O O O O Si Si O O O O Si Si O O Si O O O O Si O O Hf O Hf O O O O O O O Hf Hf O Hf O O O O O O O O O O O Hf O Hf O O O Hf Hf O Hf O Hf O O O O Hf O O O O O Hf Hf Hf O Hf O Hf O O O O O Hf Hf O Hf Hf Hf O Hf O Hf O O La Pm O O O La O O O Pm O La O Pm Pm O La O O", "tags": "10011010111001110001011000111001110010000001100101111000100010110011111012112111111111122212211122222221211122212221212122211111222121122221112211111111111111111111", "positions_angstrom": [[4.944, 5.578, 15.144], [8.084, 5.656, 6.863], [2.458, 1.23, 8.059], [8.629, 9.86, 15.966], [4.37, 6.148, 10.232], [4.621, 7.228, 5.768], [2.354, 2.839, 10.164], [8.967, 0.831, 7.447], [2.672, 4.172, 14.795], [5.967, 8.898, 11.076], [1.93, 1.824, 11.415], [7.81, 8.662, 7.064], [7.625, 8.585, 8.697], [8.385, 7.204, 10.808], [5.093, 5.703, 11.683], [6.782, 9.439, 9.785], [8.011, 5.58, 8.491], [2.859, 3.557, 6.03], [8.404, 7.239, 6.536], [9.385, 7.115, 14.781], [5.014, 1.647, 7.505], [9.511, 8.565, 15.479], [8.804, 10.004, 17.583], [6.356, 9.006, 6.432], [0.539, 3.223, 8.227], [4.599, 8.04, 8.231], [7.031, 1.476, 11.138], [9.135, 4.786, 10.738], [8.643, 4.495, 13.264], [5.016, 5.669, 6.182], [3.93, 6.607, 8.657], [7.718, 0.159, 10.429], [1.246, 7.366, 9.561], [6.288, 0.789, 12.406], [9.648, 1.973, 6.498], [4.716, 5.544, 7.76], [9.708, 7.348, 13.121], [10.43, 6.488, 9.215], [6.643, 5.344, 6.098], [5.637, 10.237, 9.021], [2.336, 6.854, 8.415], [2.965, 3.714, 7.641], [6.07, 1.26, 8.652], [6.543, 4.915, 11.498], [3.695, 5.289, 14.152], [10.417, 3.417, 6.708], [4.815, 8.59, 6.702], [8.931, 8.221, 11.976], [9.85, 0.458, 8.741], [1.445, 2.846, 12.581], [5.116, 9.418, 13.588], [3.128, 0.9, 11.993], [1.638, 7.075, 11.096], [3.967, 4.629, 5.435], [7.546, 1.38, 8.005], [0.984, 8.976, 9.307], [6.28, 9.64, 12.523], [3.644, 0.997, 6.917], [3.87, 9.921, 6.487], [9.304, 4.615, 6.478], [0.829, 0.801, 10.792], [1.226, 3.705, 5.726], [8.96, 6.066, 9.743], [8.016, 4.253, 11.812], [8.76, 9.914, 6.659], [3.258, 1.998, 5.67], [0.069, 10.154, 9.97], [5.148, 6.972, 12.655], [6.017, 2.113, 10.031], [8.001, 2.632, 11.62], [1.536, 7.684, 20.848], [2.073, 2.758, 8.593], [3.146, 9.94, 19.688], [3.3, 9.063, 22.743], [8.624, 3.846, 18.799], [8.544, 7.678, 20.921], [1.548, 7.949, 23.029], [0.142, 9.932, 19.833], [1.413, 10.405, 17.462], [3.942, 2.198, 18.562], [6.856, 7.951, 18.92], [6.74, 5.044, 18.646], [5.045, 2.45, 20.883], [3.524, 0.912, 15.797], [3.365, 1.323, 20.239], [3.218, 6.129, 20.461], [5.101, 7.741, 20.88], [10.299, 0.036, 24.132], [8.547, 4.134, 24.558], [5.046, 4.133, 24.565], [3.475, 4.919, 18.637], [8.55, 1.328, 24.507], [1.55, 9.388, 24.556], [9.265, 0.703, 15.333], [7.741, 8.961, 12.852], [1.548, 5.115, 20.643], [10.298, 9.064, 22.742], [8.547, 9.386, 24.558], [5.048, 6.576, 24.508], [3.3, 5.283, 24.134], [10.295, 1.286, 22.547], [3.3, 0.033, 24.134], [1.545, 6.577, 24.501], [10.33, 4.979, 18.559], [1.544, 1.329, 24.504], [10.179, 1.231, 20.465], [10.39, 6.166, 20.392], [10.292, 7.582, 18.853], [6.798, 0.034, 24.134], [3.301, 3.814, 22.743], [8.546, 2.698, 23.032], [8.557, 5.199, 20.444], [6.794, 3.814, 22.744], [3.3, 1.287, 22.552], [5.049, 9.384, 24.561], [5.086, 3.879, 19.147], [6.793, 6.537, 22.552], [1.817, 7.888, 17.006], [6.796, 9.065, 22.742], [6.798, 2.487, 18.745], [10.298, 6.536, 22.548], [8.547, 7.949, 23.032], [6.797, 5.282, 24.136], [1.554, 8.759, 18.953], [5.801, 2.498, 15.215], [8.769, 8.927, 19.291], [5.654, 0.076, 19.451], [4.894, 8.747, 19.117], [1.551, 4.135, 24.558], [3.299, 6.537, 22.55], [5.052, 1.327, 24.51], [8.536, 2.558, 20.875], [8.549, 6.575, 24.502], [2.685, 9.579, 16.148], [6.854, 6.372, 20.364], [10.299, 3.812, 22.742], [5.048, 7.946, 23.033], [1.55, 2.698, 23.03], [10.299, 5.283, 24.131], [3.275, 7.478, 18.967], [6.853, 1.354, 20.433], [8.328, 0.014, 20.443], [5.047, 2.696, 23.034], [6.797, 1.288, 22.55], [7.858, 6.625, 15.052], [5.611, 0.98, 16.918], [3.07, 8.532, 12.45], [8.765, 3.506, 16.785], [7.038, 9.732, 15.726], [9.917, 2.182, 18.754], [0.11, 1.715, 16.697], [1.567, 2.024, 20.763], [4.546, 9.076, 17.017], [9.812, 9.317, 11.187], [1.585, 5.7, 17.128], [10.496, 5.995, 15.156], [3.862, 2.092, 13.898], [2.669, 6.494, 13.771], [7.322, 4.216, 15.247], [5.833, 7.782, 15.132], [4.21, 4.618, 12.658], [0.799, 5.101, 12.99], [5.108, 5.172, 20.695], [2.235, 9.3, 14.297]]}, "structure_after_r2SCAN": {"cell_angstrom": [10.5, 10.5, 30.0], "elements": "O Si O Si O O O Si O O Si Si O O Si Si O Si O Si O O O O O O Si O O Si Si O Si O O O O O O O O O Si O Si Si Si Si O O O O O O O O Si Si O O O O Si Si O O Si O O O O Si O O Hf O Hf O O O O O O O Hf Hf O Hf O O O O O O O O O O O Hf O Hf O O O Hf Hf O Hf O Hf O O O O Hf O O O O O Hf Hf Hf O Hf O Hf O O O O O Hf Hf O Hf Hf Hf O Hf O Hf O O La Pm O O O La O O O Pm O La O Pm Pm O La O O", "tags": "10011010111001110001011000111001110010000001100101111000100010110011111012112111111111122212211122222221211122212221212122211111222121122221112211111111111111111111", "positions_angstrom": [[5.128, 5.56, 15.011], [8.084, 5.656, 6.863], [2.458, 1.23, 8.059], [8.886, 9.773, 15.547], [4.401, 6.181, 10.215], [4.621, 7.228, 5.768], [2.331, 2.867, 10.16], [8.967, 0.831, 7.447], [2.798, 4.282, 14.683], [5.924, 8.912, 11.054], [1.995, 1.76, 11.373], [7.81, 8.662, 7.064], [7.625, 8.585, 8.697], [8.342, 7.167, 10.739], [5.239, 5.654, 11.576], [6.773, 9.428, 9.776], [8.011, 5.58, 8.491], [2.859, 3.557, 6.03], [8.404, 7.239, 6.536], [9.577, 6.979, 14.611], [5.014, 1.647, 7.505], [9.78, 8.43, 15.262], [8.964, 10.035, 17.151], [6.356, 9.006, 6.432], [0.539, 3.223, 8.227], [4.599, 8.04, 8.231], [7.094, 1.436, 11.122], [9.22, 4.76, 10.726], [8.537, 4.452, 13.235], [5.016, 5.669, 6.182], [3.93, 6.607, 8.657], [7.737, 0.112, 10.407], [1.244, 7.372, 9.542], [6.368, 0.75, 12.413], [9.648, 1.973, 6.498], [4.716, 5.544, 7.76], [9.771, 7.206, 12.941], [10.43, 6.488, 9.215], [6.643, 5.344, 6.098], [5.637, 10.237, 9.021], [2.336, 6.854, 8.415], [2.965, 3.714, 7.641], [6.07, 1.26, 8.652], [6.614, 4.808, 11.274], [3.886, 5.329, 14.014], [10.417, 3.417, 6.708], [4.815, 8.59, 6.702], [8.958, 8.148, 11.894], [9.85, 0.458, 8.741], [1.595, 2.742, 12.609], [5.146, 9.313, 13.532], [3.274, 0.858, 11.753], [1.712, 7.063, 11.048], [3.967, 4.629, 5.435], [7.546, 1.38, 8.005], [0.984, 8.976, 9.307], [6.331, 9.598, 12.51], [3.644, 0.997, 6.917], [3.87, 9.921, 6.487], [9.304, 4.615, 6.478], [0.828, 0.798, 10.785], [1.226, 3.705, 5.726], [8.972, 6.03, 9.736], [8.065, 4.187, 11.754], [8.76, 9.914, 6.659], [3.258, 1.998, 5.67], [0.069, 10.153, 9.969], [5.41, 6.888, 12.57], [6.035, 2.077, 10.052], [8.113, 2.571, 11.516], [1.854, 7.494, 20.259], [2.073, 2.758, 8.593], [3.443, 9.741, 19.114], [3.641, 8.861, 22.152], [9.023, 3.609, 18.272], [8.865, 7.486, 20.326], [1.889, 7.746, 22.438], [0.445, 9.725, 19.256], [1.664, 10.239, 16.897], [4.262, 2.002, 18.024], [7.155, 7.77, 18.32], [7.048, 4.841, 17.913], [5.392, 2.282, 20.308], [3.745, 0.813, 15.359], [3.718, 1.111, 19.691], [3.543, 5.926, 19.891], [5.426, 7.534, 20.303], [10.64, -0.167, 23.54], [8.888, 3.931, 23.966], [5.387, 3.93, 23.974], [3.772, 4.709, 18.085], [8.891, 1.125, 23.915], [1.892, 9.185, 23.964], [9.569, 0.502, 14.777], [7.764, 8.85, 12.771], [1.865, 4.943, 20.082], [10.639, 8.861, 22.151], [8.888, 9.183, 23.966], [5.389, 6.374, 23.917], [3.641, 5.081, 23.542], [10.636, 1.084, 21.956], [3.641, -0.17, 23.543], [1.886, 6.375, 23.909], [10.683, 4.791, 18.024], [1.885, 1.126, 23.913], [10.529, 1.03, 19.874], [10.703, 5.999, 19.811], [10.598, 7.402, 18.256], [7.14, -0.169, 23.543], [3.642, 3.611, 22.152], [8.888, 2.495, 22.44], [8.846, 5.017, 19.833], [7.135, 3.612, 22.153], [3.641, 1.084, 21.96], [5.39, 9.182, 23.97], [5.408, 3.688, 18.548], [7.134, 6.335, 21.961], [2.16, 7.741, 16.447], [7.137, 8.862, 22.15], [7.128, 2.285, 18.177], [10.639, 6.333, 21.956], [8.888, 7.746, 22.44], [7.138, 5.08, 23.544], [1.859, 8.579, 18.36], [5.971, 2.549, 14.961], [9.091, 8.765, 18.723], [5.917, -0.106, 18.967], [5.174, 8.562, 18.57], [1.892, 3.933, 23.966], [3.64, 6.334, 21.959], [5.393, 1.125, 23.919], [8.889, 2.371, 20.27], [8.891, 6.372, 23.91], [2.915, 9.446, 15.584], [7.175, 6.196, 19.744], [10.64, 3.609, 22.151], [5.389, 7.744, 22.441], [1.891, 2.495, 22.439], [10.64, 5.081, 23.539], [3.589, 7.262, 18.394], [7.191, 1.158, 19.862], [8.66, -0.18, 19.917], [5.388, 2.494, 22.443], [7.138, 1.086, 21.959], [8.069, 6.538, 14.997], [5.893, 0.803, 16.452], [3.311, 8.438, 12.194], [9.104, 3.299, 16.273], [7.301, 9.631, 15.266], [10.35, 2.019, 18.185], [0.424, 1.648, 16.025], [1.917, 1.81, 20.195], [4.829, 8.918, 16.505], [9.801, 9.28, 11.132], [1.943, 5.539, 16.692], [10.728, 5.869, 14.877], [4.088, 2.116, 13.618], [2.912, 6.551, 13.569], [7.411, 4.26, 15.253], [6.095, 7.675, 14.905], [4.322, 4.594, 12.53], [1.03, 5.125, 12.79], [5.471, 4.983, 20.076], [2.233, 9.328, 13.793]]}, "notes_on_the_results": {"known_limit": "Where our DFT code holds a lanthanide's 4f shell in the core, it uses pslibrary's PAW files with an added f projector. That projector was set by agreement with VASP, so a repeat in VASP isn't wholly independent. "}, "run_times": ["melt and quench of 2 cells with the learned potential PET-MAD, 64 runs (164 atoms): 2,078 to 4,706 s each on 4 vCPUs (AMD EPYC, Intel Xeon).", "r²SCAN relaxation in our DFT code, 128 runs (164 atoms): 149 to 1,070 s each on 16 vCPUs (AMD EPYC, Intel Xeon).", "HSE06 single point in our DFT code, 4 runs (164 atoms): 526 to 915 s each on 16 vCPUs (AMD EPYC, Intel Xeon)."]}